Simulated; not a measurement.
{"formula": "Ag2CuMgF6", "space_group": "P2_1/c", "property": "magnetic ordering temperature, exchange couplings and magnons", "method": {"name": "r²SCAN+U (U = 3 eV on Cu) fit to collinear orders' energies, with a classical Monte Carlo", "program": "The DFT code and UppASD 6.0.2", "known_error": "Our tests had too few crystals with such spins to give its error."}, "notes": ["These values belong to the calculated collinear order, which may well not be the real one, and another order would have others.", "The couplings are from the energies of collinear orders, with the relaxed crystal held. 17 runs were made, in cells of up to 40 atoms. The k-meshes have 18 to 36 points.", "The Curie–Weiss temperature is much rougher than an ordering temperature, and can have the wrong sign where couplings compete.", "With the same couplings, quantum spins S would have mean-field and Curie–Weiss temperatures (S + 1)/S times as large as these classical ones.", "With a U the couplings and magnons may still be too strong. Classical spins order too low, which can hide that in the temperature.", "The remaining notes are on the crystal's structure and ground state.", "In our tests on five chlorides and bromides, the gap in r²SCAN with a U was up to 1.5 eV too narrow. We have tested no fluoride, whose gap may be several eV too narrow.", "r²SCAN+U can choose the wrong magnetic order, or give one to a crystal that really has none.", "Where Cu is beyond divalent, the gap and the moments can be false: r²SCAN with a U gave both to LaCuO₃, whose films are paramagnetic metals (Wang et al., arXiv:2504.07369, 2025)."], "caution": "The crystal's structure or ground state is in some doubt; see the notes after the results.", "structure": {"cell": {"a": 5.632, "b": 5.654, "c": 9.422, "beta": 126.17}, "sites": [["Ag", "4e", 0.2567, 0.0277, 0.7504], ["Cu", "2a", 0, 0, 0], ["Mg", "2d", 0.5, 0, 0.5], ["F", "4e", 0.1713, 0.011, 0.2435], ["F", "4e", 0.2636, 0.7113, 0.0385], ["F", "4e", 0.3274, 0.2242, 0.0369]], "relaxed_in": "r²SCAN+U (U = 3 eV on Cu)", "starting_structure": "a calculated one from the Alexandria database"}, "values": {"neel_temperature_K": null}, "ground_state": {"method": "r²SCAN+U", "program": "dft", "energy_above_hull_meV_per_atom": 12, "magnetic_order": "antiferromagnetic", "kind_of_order_is_decided_in_this_method": false}, "notes_on_the_results": {"notes": ["Without a U, this fit gave KCuF₃ five times its measured temperature, so with spins on Cu none of the figures below is given as a value.", "They are fitted to E = −Σ J e·e over pairs of unit vectors, so a positive J favours parallel spins. There are 6 couplings, out to 8.0 Å, which take in those of longer bonds. The fit has no separate term for one bond within that reach, at 7.98 Å, so its coupling is either missing or taken in by others. The fit misses the energies by 0.00 meV per spin, where those energies span 0.32 meV per spin. The spins are Cu 1.0 μB, by the orders' net moments.", "The chief couplings in meV, each with the first atom's number of such neighbours and how their spins lie: Cu–Cu −0.05 (4 at 5.49 Å, opposed), −0.03 (4 at 5.53 Å, opposed), −0.01 (2 at 5.63 Å, parallel), −0.03 (2 at 5.65 Å, parallel), 0.00 (2 at 7.61 Å, parallel), 0.00 (2 at 7.98 Å, parallel).", "All of one atom's couplings add up to: Cu +0.24 meV. In such a sum each counts as positive where it favours this order. In the model, parallel spins lie 0.32 meV per spin above this order, with the structure held.", "In the model this order is stable against every small turn, so no spiral, canting or other order lies lower.", "In a classical Monte Carlo (UppASD) it orders at 0.63 K, against 0.93 K in mean field. The Curie–Weiss temperature is −1.6 K for these classical spins.", "Magnons, by UppASD's linear spin-wave theory without anisotropy: their band is 0.65 meV wide, and long waves travel at 0.38 km/s in the fastest direction and 0.11 in the slowest.", "The remaining notes are on the crystal's structure and ground state.", "The magnetic order is undecided, since the lowest states are too close to rank with confidence.", "The gap depends on the order: in r²SCAN+U and on the same k-points, another state, with a net moment of 1.0 μB per formula unit, has a gap that is 0.10 eV narrower."]}, "run_times": {"this_property": ["r²SCAN+U single point, 16 runs (spin-polarised): from 8 s (20 atoms, 36 k-points) to 34 s (40 atoms, 24 k-points) on 16 vCPUs (AMD EPYC), summing to 6.1 min.", "r²SCAN+U single point (20 atoms, 36 k-points, spin-polarised): 18 s on 4 vCPUs (AMD EPYC).", "UppASD, classical Heisenberg Monte Carlo temperature scan with the model's ground state and spin waves (2 spins and 16 couplings per cell, supercells of some thousands of spins): 22 s on 16 vCPUs (AMD EPYC).", "Together these used 1.7 vCPU-hours."]}}